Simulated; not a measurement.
{"material": "amorphous Zr₀.₈Hf₀.₂O₂ on SiGe", "family": "amorphous insulators on silicon, germanium and other cubic channels", "design": {"channel": "SiGe", "host": "Zr", "guest": "Hf", "share": 0.2, "nitrogen": 0}, "what": "band alignment of amorphous Zr₀.₈Hf₀.₂O₂ and SiGe(001), as the mean of 10 stacks", "method": "A stack is periodic, with two abrupt interfaces on SiGe(001), and has no native oxide, interlayer, hydrogen or fixed charge. The insulator has just enough extra anions to take the electrons of the faces' cut bonds. The channel is an unstrained, ordered cell of eight atoms, and not a random alloy. The insulator was melted and quenched between the faces by the learned potential PET-MAD, with every mass set to 25 u, under restraints that keep the channel whole, its back bonds free of anions, the anions apart and the film unpolarised. Then r²SCAN relaxed it for up to about eight steps at one k-point, with the channel's inner planes held, and lined up the two sides by the potentials at their atoms. The insulator's edges are medians over 6 cells of the glass alone, which PET-MAD quenched and r²SCAN relaxed. They are from PBE0 with 1/ε∞ of exact exchange, in one snapshot of PET-MAD's zero-point and 300 K vibrations. The channel's edges are HSE06's at r²SCAN's lattice, with the valence edge raised as spin–orbit coupling raises r²SCAN's. The code is our DFT code, but for the channel's lattice and spin–orbit shift and the glass's ε∞, which are VASP's. The optical permittivity is from r²SCAN in VASP.", "check_against_measurements": {"summary": "This method failed its check, against internal photoemission from one group on 12 channels and photoemission from seven groups on silicon. Between channels, a change in the insulator's conduction edge over the channel's valence edge was 0.68 eV off (root mean square), where 0.5 was allowed and predicting no change gives 0.70. A change of insulator was 0.69 eV off for electrons, against 0.64, and 0.87 for holes, against 0.92. Without silica, both were about twice as far off as predicting no change. Against internal photoemission, the conduction edges of insulators other than silica lay 0.5 eV too low on silicon, on average, and 0.5 eV too high on germanium. Barriers for holes were 0.7 eV too high on average, and Al₂O₃'s and HfO₂'s on silicon 0.9 to 2.3 eV too high. Nine of the alloy channels weren't compared, SiGe among them. The channel's gap, which the barrier for electrons subtracts, is unchecked, as are the density, the permittivity and the bonds.", "properties": {}}, "caveats": ["The potential feels no long-range field, and it sets where the ions near the interface end up, and so the interface's dipole. Melting eight pairs again in r²SCAN moved their mean barriers by up to 0.7 eV, and the standard errors leave that out.", "A stack has a gap if r²SCAN gives it over 0.3 eV at its one k-point. The others are averaged in, and the mean is unsound if they are the majority.", "By our own rule, a cell is partly crystallised if its cations' strongest Bragg peak is over half a perfect crystal's. Glassy ones have 0.15 to 0.4 of it, and some lie between.", "The hybrid's gaps of these glasses can miss those of real films by about 2 eV either way. Silica's is 9.9 eV against a measured 8.9 (Afanas'ev and Stesmans, 2000)."], "percent_of_stacks_with_a_gap": 90.0, "channel_gap_ev": 0.881, "values": {"electron_barrier_ev": 1.478, "hole_barrier_ev": 3.165, "insulator_gap_ev": 5.524, "density_g_cm3": 6.106, "optical_permittivity": 4.51}, "standard_errors_of_sampling": {"electron_barrier_ev": 0.143, "hole_barrier_ev": 0.131, "insulator_gap_ev": 0.081, "density_g_cm3": 0.049, "optical_permittivity": 0.043}, "standard_deviation_between_stacks_ev": 0.393, "with_the_glass_edges_from": {"r2scan": {"electron_barrier_ev": 1.006, "hole_barrier_ev": 2.36}, "hse06": {"electron_barrier_ev": 1.384, "hole_barrier_ev": 3.076}, "dielectric_dependent_pbe0_at_rest": {"electron_barrier_ev": 1.651, "hole_barrier_ev": 3.292}}, "partly_crystallised_but_counted_with_the_rest": {"stacks": "0 of 10", "cells_of_the_glass": "0 of 6"}, "definitions": "The barrier for holes is the channel's valence edge less the insulator's, and that for electrons is the insulator's conduction edge less the channel's. By our own rule, the glass's valence edge passes over one filled level for every 20 anions, which in oxides usually puts it 0.2 to 0.7 eV under the highest, and with nitrogen can put it further. Its conduction edge passes over up to as many empty levels that are spread over fewer than ten atoms.", "run_times": ["r²SCAN and HSE06 on the channel's crystal in our DFT code (8 atoms): 40 s on 16 vCPUs (AMD EPYC).", "melt, quench and vibrations of the glass with PET-MAD, 6 runs (105 atoms): 776 to 2,480 s each on 4 vCPUs (AMD EPYC, Intel Xeon).", "r²SCAN relaxation of the glass in our DFT code, 6 runs (105 atoms): 126 to 591 s each on 16 vCPUs (AMD EPYC, Intel Xeon).", "levels of the glass in our DFT code, once with HSE06 and twice with dielectric-dependent PBE0, 6 runs (105 atoms): 230 to 538 s each on 16 vCPUs (AMD EPYC, Intel Xeon).", "melt and quench of the insulator on the channel with PET-MAD, 10 runs (224 atoms): 1,192 to 1,478 s each on 16 vCPUs (AMD EPYC).", "r²SCAN relaxation of the stack in our DFT code, 10 runs (224 atoms): 234 to 833 s each on 16 vCPUs (AMD EPYC, Intel Xeon)."]}